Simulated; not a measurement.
{"formula": "Co3In2S2", "space_group": "R-3m", "property": "relaxed structure and formation energy", "method": {"name": "r²SCAN", "program": "dft", "known_error": "On magnetic metals in our tests, it missed measured formation enthalpies by 0.08 eV per atom and volumes by 2% on average. Its competing phases and elements may have used any of our builds. Put on one zero, their energies agreed within 0.13 meV per atom in nine of ten, but about one magnetic run in fifty ended in another state."}, "notes": ["A learned potential took the relaxation's first steps, and DFT finished it. No distortion of lower symmetry was looked for, except any that an order of spins or orbitals brings, so the crystal may be unstable against one.", "The hull is built from a list of measured and predicted phases of these elements, in the same method. Most of those were relaxed by a learned potential and then loosely by DFT, which in a few left the potential's cell as it was.", "In our tests the cohesive energies of 22 transition metals missed by 0.4 eV per atom on average, and a compound carries its elements' errors in proportion.", "A label such as In1 counts that element's sites, in the structure's order.", "Our list of phases has no other structure of this formula, so none was compared.", "r²SCAN can give a metal moments that are too large, or that the real one lacks, and can choose the wrong order.", "r²SCAN puts the magnetic metals Cr, Fe and Co too low in energy beside many of their compounds, so this crystal's energy above the hull may be too high."], "caution": "Some of these results are doubtful; see the notes after them.", "values": {"formation_energy_eV_per_atom": -0.329, "energy_above_hull_meV_per_atom": 74, "cohesive_energy_eV_per_atom": 3.88, "band_gap_eV": 0.0, "states_at_fermi_level_per_eV_per_atom": 0.07, "unenhanced_sommerfeld_coefficient_mJ_per_K2_per_mol_of_atoms": 0.16, "density_g_per_cm3": 7.03, "volume_Å3_per_atom": 15.88, "magnetic_order": "antiferromagnetic", "kind_of_order_is_decided_in_this_method": true, "net_moment_μB_per_formula_unit": 0.0, "dimensions_of_bonding": 3, "is_polar": false, "nearest_neighbours_Å": {"Co–S": 2.16, "Co–In": 2.65}, "neighbours": {"Co": "2 S at 2.16 Å (180° apart), 4 Co at 2.65 Å and 4 In (2 at 2.65 and 2 at 2.75 Å)", "In1": "6 Co at 2.75 Å and 6 S at 3.15 Å", "In2": "6 Co at 2.65 Å and 2 S at 3.04 Å [6 more S at 3.42 Å]", "S": "3 Co at 2.16 Å and 4 In (1 at 3.04 and 3 at 3.15 Å)"}, "shortest_distances_of_other_pairs_Å": {"In–In": 3.82}, "lowest_mixture_of_other_formulas": [{"formula": "InS", "space_group": "P6_3/mmc", "share_of_atoms": 0.571, "formation_energy_eV_per_atom": -0.707, "structure_is_by_analogy": true}, {"formula": "Co", "share_of_atoms": 0.429}], "energy_above_that_mixture_meV_per_atom": 74}, "measured": ["Measured at an unlisted temperature: a = 5.317 Å and c = 13.666 Å (Zeitschrift für Naturforschung B 34, 238, 1979; COD 7221270). The relaxed volume is 0.3% smaller. In the measured cell, the relaxed fractional coordinates put every atom within 0.02 Å of its measured place.", "The measured Sommerfeld coefficient is 42 mJ/K² per mole of formula units, from the heat capacity, on a single crystal (Lyu et al., arXiv:2609.24044, 2026).", "Measured: volume 15.93 Å³/atom (diffraction)."], "structure": {"cell": {"a": 5.302, "c": 13.696}, "sites": [["Co", "9d", 0.5, 0, 0.5], ["In", "3a", 0, 0, 0], ["In", "3b", 0, 0, 0.5], ["S", "6c", 0, 0, 0.2779]], "relaxed_in": "r²SCAN", "before_relaxation": {"source": "a measured one from the Crystallography Open Database", "space_group": "R-3m", "cell": {"a": 5.317, "c": 13.666}, "sites": [["Co", "9d", 0.5, 0, 0.5], ["In", "3a", 0, 0, 0], ["In", "3b", 0, 0, 0.5], ["S", "6c", 0, 0, 0.279]]}}, "notes_on_the_results": {"notes": ["The states at the Fermi level are averaged over about 0.1 eV. Its bands overlap so little that this average may be what gives it most of them, so they and the Sommerfeld coefficient are only rough.", "Through its 6 S, In1 shares edges with 6 In, and corners with 6 In (In–S–In 76°). Through its 2 S, In2 shares corners with 6 In (In–S–In 76°). That count leaves out Co.", "The formation energy is relative to ferromagnetic fcc Co (lower in r²SCAN than its usual form), tetragonal In and orthorhombic S₈.", "The InS in the mixture lies 5 meV per atom below a measured form, which is in space group Pnnm (COD 1540925).", "The relaxed crystal is itself among the listed phases, one from the Materials Project, and the Materials Project or the COD lists a sample in its space group.", "In its magnetic order, a distortion strains the crystal by up to 0.6% and shifts atoms by up to 0.03 Å, which is averaged out in the structure that is given.", "It has no gap, as the valence and conduction bands overlap, by at least 0.06 eV.", "Its bands, in r²SCAN, touch or overlap only slightly, and that functional can close a real gap."]}, "run_times": {"relaxation_and_ground_state": ["r²SCAN single point, 4 runs (7 atoms): from 6 s (432 k-points, light settings) to 12 s (432 k-points, spin-polarised, light settings) on 4 vCPUs (AMD EPYC), summing to 36 s.", "r²SCAN single point, 12 runs (spin-polarised): from 6 s (14 atoms, 256 k-points, light settings) to 34 s (28 atoms, 128 k-points, light settings) on 16 vCPUs (AMD EPYC), summing to 3.5 min.", "r²SCAN relaxation, 3 runs (spin-polarised, 5 steps): from 8 s (7 atoms, 7×7×7 k-mesh) to 18 s (14 atoms, 196 k-points) on 16 vCPUs (AMD EPYC), summing to 39 s.", "r²SCAN relaxation (14 atoms, 168 k-points, spin-polarised, 6 steps): 3.3 min on 16 vCPUs (AMD EPYC).", "r²SCAN single point with band energies, 3 runs (14 atoms, 512 k-points, spin-polarised): from 44 s (bands at 17 k-points) to 71 s (bands at 290 k-points) on 16 vCPUs (AMD EPYC), summing to 2.7 min.", "Together these used 2.7 vCPU-hours."]}}